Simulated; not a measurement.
{"subject": "Diffusion of O as an interstitial, or on a site beside an interstitial N atom, along the Σ3 (111)[1-10] symmetric tilt boundary of TiN (rock salt)", "series": ["Interstitials diffusing along the Σ3 (111)[1-10] symmetric tilt boundary of TiN (rock salt), in which the moving element changes", "Diffusion of O as an interstitial, or on a site beside an interstitial N atom, along grain boundaries of TiN (rock salt), in which the boundary changes"], "method": "Plane-wave PAW r²SCAN, at a cutoff of 540 eV, with no spin–orbit coupling, zero-point energy, tunnelling or entropy. The periodic cell has 180 sites and one defect, 9.0 Å from its images. Its size is fixed, as are the atoms at its second boundary, 12.3 Å away. The perfect crystal's cell has 128 sites, and meshes that are about as dense. A learned potential proposed the defect's forms and the hops between them, some of several atoms at once, within about 4.5 Å of the boundary. An optimiser of ours then relaxed on r²SCAN's forces the forms that might be lowest, and the forms and saddles of the lowest routes, aiming at 0.03 eV/Å, on 6 k-points and with a Gaussian smearing of 0.25 eV. Those runs had no spin. Hops in which atoms pass from site to site in a ring round the cell were left out. Each relaxed hop was traced from end to end, in steps that move no atom by more than about 1 Å, so a short one may have no points but its ends and its top. No frequencies were calculated. Each energy is a single point on 34 k-points, with a search for lower electronic states, extrapolated from a smearing of 0.15 eV. There the program solves a few k-points and interpolates to the rest, and the search's trials take a coarser mesh. The other methods are such single points on r²SCAN's deciding structures, on 34 k-points, scaled to their own volume of TiN: PBEsol (510 eV, lengths × 0.9931) and RPBE (510 eV, lengths × 1.01). Lengths, charges and moments are r²SCAN's. A route is a chain of hops that carries O on without end, at least partly along the named direction, and its migration barrier is its highest point over that defect's lowest form. A guest and its vacancy or extra atom travel together, within about half the cell's width, so routes on which they part are left out. Of the host's atoms only N was sent from site to site, so forms and routes with antisites weren't sought, though any that turned up count. They could raise or lower the barrier. Each migration barrier counts from the lowest state in its own cell, so where the boundary binds the mover it can have a higher one than the crystal and still carry more.", "known_errors": "In random cases without a gap, a second search, twice as hard and on another potential, changed the easiest direction's value by 0.03 eV on average (2% of the mean value), and by over 0.1 eV in 4 of 32, and the other direction's by 0.02 eV on average (1% of the mean value), and by over 0.1 eV in 3 of 32. In tests, mostly of metals' grain boundaries, a new search in a cell of about twice the area changed the easiest direction's value by 0.15 eV on average (8% of the mean value), and by over 0.1 eV in 7 of 12, and the other direction's by 0.13 eV on average (6% of the mean value), and by over 0.1 eV in 3 of 11. One ordered boundary or interface at 0 K isn't a real one, which is more disordered and has many routes.", "lab_check": "Too few measurements could be compared to pass or fail our migration barriers in conducting compounds. The mean error of r²SCAN was 1.56 eV for 3 loosely measured activation energies of guests in films of TiN (205% of their size, with all of ours too high). Such measurements disagree widely, and a film may have open gaps between its grains.", "clean_boundary": {"method": "r²SCAN", "crystal": "rock salt", "sigma": 3, "disorientation_deg": 60.0, "energy_J_m2": 0.437, "excess_volume_A": 0.09, "roomiest_hole_radius_A": 1.84, "roomiest_hole_radius_in_the_bulk_A": 1.83, "repeat_in_coincidence_cells": 1, "found_by": "A search of 1,149 trials on interatomic potentials, ranked by the learned PET-MAD, varied the grains' slide, the boundary's number of atoms and its repeat, at the crystal's composition. r²SCAN relaxed the lowest candidates, and this is the lowest of those that ended soundly, or the simplest that ties with it."}, "in_the_perfect_crystal": [{"defect": "O as an interstitial, or on a site beside an interstitial N atom", "searched": {"PET-MAD": {"starts": 62, "forms": 8, "paths": 339}, "r²SCAN": {"forms": 6, "paths": 11, "further_tops_looked_at": 10}}, "forms": [{"form": "A", "O": {"neighbours_A": {"Ti": [1.89, 1.89, 1.89, 1.89], "N": [2.14, 2.14, 2.14, 2.14]}, "next_atom_beyond_those_A": 3.5, "Voronoi_volume_A3": 6.9, "from_the_nearest_N_site_A": 1.83, "Bader_charge_e": -1.13}, "over_the_lowest_form_eV": {"r²SCAN": 0.0}}, {"form": "B", "O": {"neighbours_A": {"Ti": [1.98, 1.98, 1.98], "N": [2.18]}, "next_atom_beyond_those_A": 2.53, "Voronoi_volume_A3": 9.9, "from_the_nearest_N_site_A": 0.5, "Bader_charge_e": -1.33}, "N_atom_farthest_off_a_site": {"neighbours_A": {"Ti": [1.87, 1.87, 1.87, 1.91], "N": [2.18, 2.18, 2.18], "O": [2.18]}, "next_atom_beyond_those_A": 3.41, "Voronoi_volume_A3": 7.1, "from_the_nearest_N_site_A": 1.68}, "O_to_that_A": 2.18, "host_atoms_well_off_their_sites": 1, "over_the_lowest_form_eV": {"r²SCAN": 0.58}}], "main_hops": [{"hop": 1, "between_forms": ["A", "B"], "atoms_that_move_A": [["N", 1.37], ["O", 1.33]], "O_at_the_top": {"neighbours_A": {"Ti": [1.89, 1.89, 1.89, 2.34], "N": [2.2, 2.33, 2.33, 2.33]}, "next_atom_beyond_those_A": 3.02, "Voronoi_volume_A3": 8.7, "Bader_charge_e": -1.22}, "top_over_its_two_ends_eV": {"r²SCAN": [1.3, 0.73]}, "top_over_the_lowest_form_eV": {"r²SCAN": 1.3}}, {"hop": 2, "between_forms": ["B", "one that isn't listed"], "atoms_that_move_A": [["N", 1.59]], "N_at_the_top": {"neighbours_A": {"Ti": [1.87, 1.87, 1.87, 2.33], "O": [2.2], "N": [2.38, 2.38, 2.38]}, "next_atom_beyond_those_A": 3.0, "Voronoi_volume_A3": 8.7, "Bader_charge_e": -1.39}, "top_over_the_lowest_form_eV": {"r²SCAN": 1.3}}], "lowest_route_in_any_direction": {"hops_in_a_repeat": 4, "repeat_A": 3.0, "highest_hop": 2, "migration_barrier_eV": {"r²SCAN": 1.3, "RPBE": 1.1}}}], "at_the_boundary": [{"defect": "O as an interstitial, or on a site beside an interstitial N atom", "searched": {"PET-MAD": {"starts": 81, "forms": 34, "paths": 1014}, "r²SCAN": {"forms": 4, "paths": 5, "further_tops_looked_at": 7}}, "forms": [{"form": "A", "O": {"height_A": 0.34, "neighbours_A": {"Ti": [1.87, 1.87, 1.87, 1.99]}, "next_atom_beyond_those_A": 2.21, "Voronoi_volume_A3": 7.3, "from_the_nearest_N_site_A": 1.97, "Bader_charge_e": -1.14}, "over_the_lowest_form_eV": {"r²SCAN": 0.0}}, {"form": "B", "O": {"height_A": 1.52, "neighbours_A": {"Ti": [1.96, 1.96, 2.08, 2.28], "N": [2.24]}, "next_atom_beyond_those_A": 2.63, "Voronoi_volume_A3": 9.9, "from_the_nearest_N_site_A": 0.43, "Bader_charge_e": -1.33}, "N_atom_farthest_off_a_site": {"height_A": 0.47, "neighbours_A": {"Ti": [1.86, 1.86, 1.91, 1.91]}, "next_atom_beyond_those_A": 2.22, "Voronoi_volume_A3": 7.4, "from_the_nearest_N_site_A": 1.81}, "O_to_that_A": 2.24, "host_atoms_well_off_their_sites": 1, "over_the_lowest_form_eV": {"r²SCAN": 1.07}}], "main_hops": [{"hop": 1, "between_forms": ["A", "B"], "atoms_that_move_A": [["O", 1.98], ["N", 1.77]], "O_at_the_top": {"height_A": 1.15, "neighbours_A": {"N": [1.38]}, "next_atom_beyond_those_A": 1.94, "Voronoi_volume_A3": 8.1, "Bader_charge_e": -0.95}, "top": "A saddle that converged only to 0.17 eV/Å.", "top_over_its_two_ends_eV": {"r²SCAN": [2.17, 1.09]}, "top_over_the_lowest_form_eV": {"r²SCAN": 2.17}}], "lowest_route_along_[1-10]": {"hops_in_a_repeat": 2, "repeat_A": {"[1-10]": 1.5, "[11-2]": 2.59}, "highest_hop": 1, "migration_barrier_eV": {"r²SCAN": 2.17, "PBEsol": 1.76, "RPBE": 1.79}}, "lowest_route_along_[11-2]": {"hops_in_a_repeat": 2, "repeat_A": {"[1-10]": 1.5, "[11-2]": 2.59}, "highest_hop": 1, "migration_barrier_eV": {"r²SCAN": 2.17, "PBEsol": 1.76, "RPBE": 1.79}}}], "result": {"in the perfect crystal": {"migration_barrier_eV": {"r²SCAN": 1.3, "RPBE": 1.1}}, "along [1-10]": {"migration_barrier_eV": {"r²SCAN": 2.17, "PBEsol": 1.76, "RPBE": 1.79}}, "along [11-2]": {"migration_barrier_eV": {"r²SCAN": 2.17, "PBEsol": 1.76, "RPBE": 1.79}}, "segregation_energy_eV_negative_if_bound": {"r²SCAN": -1.72, "PBEsol": -1.53, "RPBE": -1.47}, "easiest_top_over_the_lowest_state_in_the_perfect_crystal_eV": {"r²SCAN": 0.45, "PBEsol": 0.23, "RPBE": 0.32}, "easiest_direction_less_the_perfect_crystal_eV": {"r²SCAN": 0.86, "RPBE": 0.69}, "with_the_segregation_energy_counted": {"about": "That difference plus the segregation energy is the change in the activation energy of the flux that this defect carries, while it's dilute and in equilibrium with the perfect crystal. A strongly bound one soon fills its sites, and then gains less. Another defect may carry more.", "easiest_direction_less_the_perfect_crystal_eV": {"r²SCAN": -0.85, "RPBE": -0.78}}, "log10_rates": {"about": "The common logarithm of (kT/h) exp(−E/kT), per second, with that migration barrier as E. The prefactor is assumed, and entropies and correlation are left out, so it may be off by a few powers of ten. It's for a defect that is already there.", "at_100_C": {"easiest direction": {"r²SCAN": -16.4, "PBEsol": -10.9, "RPBE": -11.3, "spread": 5.5}, "perfect crystal": {"r²SCAN": -4.7, "RPBE": -2.0}}, "at_400_C": {"easiest direction": {"r²SCAN": -3.1, "PBEsol": -0.0, "RPBE": -0.3, "spread": 3.1}, "perfect crystal": {"r²SCAN": 3.4, "RPBE": 4.9}}}}, "structures": {"of": "O as an interstitial, or on a site beside an interstitial N atom, at the boundary, relaxed in r²SCAN", "cell_A": [[8.9778, 0.0, 0.0], [4.4889, 7.775, 0.0], [0.0, 0.0, 24.6156]], "boundary_at_z_A": 12.31, "symbols": "Ti Ti Ti Ti Ti Ti Ti Ti Ti N N N N N N N N N N N N N N N N N N Ti Ti Ti Ti Ti Ti Ti Ti Ti Ti Ti Ti Ti Ti Ti Ti Ti Ti Ti Ti Ti Ti Ti Ti Ti Ti Ti Ti Ti Ti Ti Ti Ti Ti Ti Ti Ti Ti Ti Ti Ti Ti Ti Ti Ti Ti Ti Ti Ti Ti Ti Ti Ti Ti Ti Ti Ti Ti Ti Ti Ti Ti Ti Ti Ti Ti Ti Ti Ti Ti Ti Ti Ti Ti Ti Ti Ti Ti Ti Ti Ti N N N N N N N N N N N N N N N N N N N N N N N N N N N N N N N N N N N N N N N N N N N N N N N N N N N N N N N N N N N N N N N N N N N N N N N N O", "lowest_form_A": [[3.74, 2.16, 0.0], [5.24, 4.75, 0.0], [6.73, 7.34, 0.0], [6.73, 2.16, 0.0], [8.23, 4.75, 0.0], [9.73, 7.34, 0.0], [9.73, 2.16, 0.0], [11.22, 4.75, 0.0], [12.72, 7.34, 0.0], [0.75, 0.43, 1.29], [0.75, 0.43, 23.32], [2.24, 3.02, 1.29], [2.24, 3.02, 23.32], [3.74, 5.62, 1.29], [3.74, 5.62, 23.32], [3.74, 0.43, 1.29], [3.74, 0.43, 23.32], [5.24, 3.02, 1.29], [5.24, 3.02, 23.32], [6.73, 5.62, 1.29], [6.73, 5.62, 23.32], [6.73, 0.43, 1.29], [6.73, 0.43, 23.32], [8.23, 3.02, 1.29], [8.23, 3.02, 23.32], [9.73, 5.62, 1.29], [9.73, 5.62, 23.32], [2.24, 1.3, 2.48], [0.75, 0.43, 4.93], [3.73, 2.15, 7.36], [2.24, 1.3, 9.99], [0.65, 0.37, 12.31], [2.24, 1.29, 14.82], [3.74, 2.16, 17.26], [0.75, 0.43, 19.68], [2.24, 1.3, 22.14], [3.74, 3.89, 2.48], [2.24, 3.02, 4.94], [5.24, 4.75, 7.33], [3.76, 3.9, 9.78], [2.24, 3.14, 12.31], [3.75, 3.89, 14.81], [5.24, 4.75, 17.27], [2.24, 3.02, 19.68], [3.74, 3.89, 22.14], [5.24, 6.48, 2.48], [3.74, 5.61, 4.93], [6.73, 7.35, 7.36], [5.23, 6.46, 9.78], [3.74, 5.61, 12.31], [5.24, 6.46, 14.81], [6.73, 7.35, 17.26], [3.74, 5.62, 19.69], [5.24, 6.48, 22.14], [5.24, 1.3, 2.48], [3.74, 0.43, 4.93], [6.73, 2.16, 7.33], [5.26, 1.3, 9.78], [3.84, 0.37, 12.31], [5.25, 1.3, 14.82], [6.73, 2.16, 17.27], [3.74, 0.43, 19.68], [5.24, 1.3, 22.14], [6.73, 3.89, 2.48], [5.24, 3.02, 4.93], [8.23, 4.75, 7.33], [6.73, 3.89, 9.81], [5.26, 3.03, 12.31], [6.73, 3.88, 14.8], [8.23, 4.75, 17.27], [5.24, 3.02, 19.68], [6.73, 3.89, 22.14], [8.23, 6.48, 2.48], [6.73, 5.61, 4.93], [9.74, 7.34, 7.35], [8.23, 6.46, 9.78], [6.73, 5.59, 12.31], [8.22, 6.46, 14.81], [9.72, 7.34, 17.26], [6.73, 5.61, 19.68], [8.23, 6.48, 22.14], [8.23, 1.3, 2.48], [6.73, 0.43, 4.93], [9.74, 2.15, 7.36], [8.21, 1.3, 9.78], [6.73, 0.43, 12.31], [8.22, 1.3, 14.81], [9.73, 2.16, 17.26], [6.73, 0.43, 19.69], [8.23, 1.3, 22.14], [9.73, 3.89, 2.48], [8.23, 3.02, 4.93], [11.22, 4.76, 7.35], [9.71, 3.9, 9.78], [8.21, 3.03, 12.31], [9.71, 3.89, 14.82], [11.22, 4.75, 17.26], [8.23, 3.02, 19.68], [9.73, 3.89, 22.14], [11.22, 6.48, 2.47], [9.73, 5.61, 4.93], [12.71, 7.34, 7.35], [11.22, 6.48, 9.82], [9.72, 5.61, 12.31], [11.22, 6.48, 14.8], [12.72, 7.34, 17.26], [9.73, 5.62, 19.68], [11.22, 6.48, 22.14], [3.74, 2.16, 3.7], [2.24, 1.3, 6.15], [0.77, 0.44, 8.62], [3.92, 2.27, 10.91], [3.79, 2.18, 13.65], [0.75, 0.43, 16.02], [2.24, 1.3, 18.48], [3.74, 2.16, 20.92], [5.24, 4.75, 3.69], [3.74, 3.88, 6.14], [2.24, 3.0, 8.62], [5.24, 4.75, 11.0], [5.24, 4.75, 13.61], [2.24, 3.02, 16.02], [3.74, 3.89, 18.47], [5.24, 4.75, 20.92], [6.73, 7.34, 3.7], [5.24, 6.48, 6.14], [3.74, 5.61, 8.57], [6.73, 7.13, 10.91], [6.73, 7.29, 13.65], [3.74, 5.61, 16.04], [5.24, 6.48, 18.47], [6.73, 7.34, 20.92], [6.73, 2.16, 3.69], [5.23, 1.3, 6.14], [3.72, 0.44, 8.62], [6.73, 2.16, 11.0], [6.73, 2.16, 13.61], [3.74, 0.43, 16.02], [5.24, 1.3, 18.47], [6.73, 2.16, 20.92], [8.23, 4.75, 3.69], [6.73, 3.89, 6.13], [5.25, 3.03, 8.57], [8.22, 4.75, 11.0], [8.23, 4.75, 13.61], [5.24, 3.02, 16.03], [6.73, 3.89, 18.48], [8.23, 4.75, 20.92], [9.72, 7.34, 3.7], [8.23, 6.48, 6.14], [6.73, 5.6, 8.57], [9.74, 7.34, 11.0], [9.74, 7.33, 13.63], [6.73, 5.61, 16.03], [8.23, 6.48, 18.47], [9.72, 7.34, 20.92], [9.73, 2.16, 3.7], [8.24, 1.3, 6.14], [6.73, 0.43, 8.57], [9.54, 2.26, 10.91], [9.68, 2.18, 13.65], [6.73, 0.43, 16.04], [8.23, 1.3, 18.47], [9.73, 2.16, 20.92], [11.22, 4.75, 3.7], [9.73, 3.88, 6.14], [8.22, 3.03, 8.57], [11.22, 4.76, 11.0], [11.22, 4.77, 13.63], [8.23, 3.02, 16.03], [9.72, 3.89, 18.47], [11.22, 4.75, 20.92], [12.72, 7.34, 3.7], [11.22, 6.48, 6.13], [9.73, 5.62, 8.57], [12.71, 7.34, 11.0], [12.7, 7.33, 13.63], [9.72, 5.61, 16.04], [11.22, 6.48, 18.47], [12.72, 7.34, 20.92], [2.24, 1.29, 11.97]], "top_of_the_easiest_route_A": [[3.74, 2.16, 0.0], [5.24, 4.75, 0.0], [6.73, 7.34, 0.0], [6.73, 2.16, 0.0], [8.23, 4.75, 0.0], [9.73, 7.34, 0.0], [9.73, 2.16, 0.0], [11.22, 4.75, 0.0], [12.72, 7.34, 0.0], [0.75, 0.43, 1.29], [0.75, 0.43, 23.32], [2.24, 3.02, 1.29], [2.24, 3.02, 23.32], [3.74, 5.62, 1.29], [3.74, 5.62, 23.32], [3.74, 0.43, 1.29], [3.74, 0.43, 23.32], [5.24, 3.02, 1.29], [5.24, 3.02, 23.32], [6.73, 5.62, 1.29], [6.73, 5.62, 23.32], [6.73, 0.43, 1.29], [6.73, 0.43, 23.32], [8.23, 3.02, 1.29], [8.23, 3.02, 23.32], [9.73, 5.62, 1.29], [9.73, 5.62, 23.32], [2.24, 1.29, 2.48], [0.74, 0.41, 4.93], [3.74, 2.14, 7.34], [2.4, 1.18, 9.65], [0.7, 0.43, 12.33], [2.24, 1.34, 14.8], [3.74, 2.18, 17.27], [0.75, 0.45, 19.68], [2.24, 1.3, 22.14], [3.74, 3.88, 2.48], [2.24, 3.01, 4.93], [5.23, 4.72, 7.36], [3.74, 3.86, 9.83], [2.4, 3.16, 12.49], [3.77, 3.94, 14.86], [5.24, 4.78, 17.27], [2.25, 3.04, 19.69], [3.74, 3.89, 22.14], [5.24, 6.47, 2.48], [3.74, 5.59, 4.93], [6.72, 7.31, 7.34], [5.24, 6.47, 9.83], [3.76, 5.64, 12.32], [5.25, 6.53, 14.79], [6.74, 7.37, 17.27], [3.74, 5.64, 19.68], [5.24, 6.48, 22.14], [5.24, 1.29, 2.48], [3.74, 0.41, 4.92], [6.72, 2.14, 7.33], [5.26, 1.28, 9.81], [3.77, 0.43, 12.3], [5.24, 1.35, 14.8], [6.74, 2.19, 17.27], [3.74, 0.45, 19.68], [5.24, 1.3, 22.14], [6.73, 3.88, 2.48], [5.23, 3.01, 4.93], [8.23, 4.71, 7.35], [6.71, 3.87, 9.82], [5.25, 3.05, 12.32], [6.73, 3.93, 14.84], [8.24, 4.78, 17.27], [5.24, 3.04, 19.69], [6.73, 3.89, 22.14], [8.23, 6.47, 2.48], [6.73, 5.59, 4.93], [9.72, 7.31, 7.38], [8.23, 6.43, 9.82], [6.72, 5.65, 12.31], [8.24, 6.52, 14.8], [9.73, 7.37, 17.27], [6.74, 5.64, 19.68], [8.23, 6.48, 22.14], [8.23, 1.29, 2.48], [6.73, 0.41, 4.92], [9.72, 2.14, 7.37], [8.12, 1.2, 9.68], [6.72, 0.43, 12.31], [8.24, 1.35, 14.82], [9.73, 2.19, 17.27], [6.74, 0.45, 19.68], [8.23, 1.3, 22.14], [9.72, 3.88, 2.48], [8.23, 3.0, 4.93], [11.22, 4.7, 7.36], [9.68, 3.87, 9.83], [8.12, 3.12, 12.43], [9.73, 3.93, 14.84], [11.22, 4.78, 17.27], [8.23, 3.04, 19.69], [9.73, 3.89, 22.14], [11.22, 6.47, 2.48], [9.72, 5.59, 4.92], [12.72, 7.32, 7.35], [11.22, 6.42, 9.82], [9.72, 5.64, 12.31], [11.23, 6.52, 14.8], [12.72, 7.37, 17.27], [9.73, 5.64, 19.68], [11.22, 6.48, 22.14], [3.74, 2.15, 3.7], [2.24, 1.28, 6.14], [0.75, 0.41, 8.6], [3.83, 2.14, 11.01], [3.77, 2.19, 13.64], [0.75, 0.47, 16.03], [2.24, 1.32, 18.48], [3.74, 2.17, 20.92], [5.24, 4.74, 3.7], [3.74, 3.87, 6.14], [2.25, 2.99, 8.61], [5.24, 4.76, 11.02], [5.25, 4.8, 13.64], [2.25, 3.06, 16.04], [3.74, 3.91, 18.48], [5.24, 4.76, 20.92], [6.73, 7.33, 3.7], [5.23, 6.45, 6.13], [3.74, 5.59, 8.6], [6.75, 7.34, 11.0], [6.74, 7.39, 13.6], [3.75, 5.66, 16.04], [5.24, 6.5, 18.48], [6.74, 7.36, 20.92], [6.73, 2.15, 3.7], [5.24, 1.27, 6.13], [3.78, 0.37, 8.54], [6.68, 2.15, 11.01], [6.72, 2.19, 13.63], [3.74, 0.46, 16.03], [5.24, 1.32, 18.47], [6.74, 2.17, 20.92], [8.23, 4.74, 3.7], [6.72, 3.87, 6.14], [5.23, 3.0, 8.59], [8.2, 4.76, 11.03], [8.23, 4.81, 13.64], [5.25, 3.05, 16.05], [6.74, 3.91, 18.48], [8.23, 4.76, 20.92], [9.73, 7.33, 3.7], [8.23, 6.45, 6.13], [6.73, 5.59, 8.59], [9.73, 7.33, 11.01], [9.73, 7.38, 13.61], [6.74, 5.66, 16.03], [8.23, 6.5, 18.47], [9.73, 7.36, 20.92], [9.72, 2.15, 3.69], [8.23, 1.27, 6.14], [6.69, 0.36, 8.54], [9.12, 2.15, 11.06], [9.74, 2.22, 13.59], [6.74, 0.46, 16.03], [8.23, 1.32, 18.47], [9.73, 2.17, 20.92], [11.22, 4.74, 3.7], [9.72, 3.86, 6.14], [8.2, 3.0, 8.58], [11.22, 4.73, 11.04], [11.24, 4.82, 13.65], [8.24, 3.06, 16.04], [9.73, 3.91, 18.48], [11.22, 4.76, 20.92], [12.72, 7.33, 3.7], [11.22, 6.44, 6.14], [9.72, 5.55, 8.61], [12.69, 7.32, 11.0], [12.72, 7.38, 13.61], [9.73, 5.66, 16.03], [11.23, 6.5, 18.47], [12.72, 7.36, 20.92], [1.51, 2.08, 11.16]]}, "run_times": ["search for forms and paths on the learned potential PET-MAD, 2 runs (129 to 181 atoms): 39 to 6,716 s each on 16 vCPUs (AMD EPYC, Intel Xeon).", "r²SCAN relaxations of forms, paths and saddles in the DFT code, 36 runs (129 to 181 atoms): 219 to 14,877 s each on 8 vCPUs (AMD EPYC 9755, Intel Xeon).", "search for forms and paths on the learned potential PET-MAD, 31 runs (129 to 181 atoms): 2 to 4,631 s each on 8 vCPUs (AMD EPYC, AMD EPYC 9755, Intel Xeon).", "r²SCAN relaxations of forms, paths and saddles in the DFT code, in which at least one calculation stopped for want of memory, 2 runs: 11,529 to 14,973 s each on 8 vCPUs (AMD EPYC 9755, Intel Xeon).", "r²SCAN relaxations of forms, paths and saddles in the DFT code, 2 runs (181 atoms): 6,888 to 9,004 s each on 16 vCPUs (AMD EPYC 9755, Intel Xeon 6975P-C).", "r²SCAN single point, with a search for lower electronic states, in the DFT code, 7 runs (129 to 181 atoms): 31 to 47 s each on one H100.", "PBEsol stresses of the perfect crystal, for its lattice, in the DFT code (2 atoms): 5 s on 16 vCPUs (AMD EPYC).", "PBEsol single point, with a search for lower electronic states, in the DFT code, 5 runs (129 to 181 atoms): 20 to 29 s each on one H100.", "RPBE stresses of the perfect crystal, for its lattice, in the DFT code (2 atoms): 5 s on 16 vCPUs (AMD EPYC).", "RPBE single point, with a search for lower electronic states, in the DFT code, 5 runs (129 to 181 atoms): 21 to 36 s each on one H100.", "r²SCAN single point, with a search for lower electronic states, in the DFT code, 2 runs (128 to 180 atoms): 276 to 652 s each on 16 vCPUs (AMD EPYC).", "PBEsol single point, with a search for lower electronic states, in the DFT code, 2 runs (128 to 180 atoms): 163 to 419 s each on 16 vCPUs (AMD EPYC).", "RPBE single point, with a search for lower electronic states, in the DFT code, 2 runs (128 to 180 atoms): 169 to 379 s each on 16 vCPUs (AMD EPYC).", "r²SCAN relaxations of forms, paths and saddles in the DFT code, 11 runs (129 atoms): 9 to 77 s each on one H100.", "force constants on the learned potential PET-MAD, from which DFT's optimiser starts, 4 runs (129 atoms): 26 to 31 s each on 8 vCPUs (AMD EPYC)."]}